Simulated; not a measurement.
{"formula": "Sr2EuCu2NbO8", "space_group": "I4/mcm", "property": "orbital make-up of the electronic states", "method": {"name": "r²SCAN+U (U = 3 eV on Cu), with Löwdin's projections of the states", "program": "our DFT code", "known_error": "In our tests on eleven compounds of Cr to Ni, VASP's U, which acts on other orbitals than our DFT code's, gave the d states 1 to 9 points more of the valence edge, in one made the lowest empty state another band's, and moved the d states' centre up by up to 0.4 eV and the anion's p down by up to 0.6 in the five where those were compared, while another choice of orbitals often changes a share by 10 to 60% of itself."}, "notes": ["Our DFT code projects the states on free atoms' orbitals, made orthogonal by Löwdin's method, and our own script averages over energy, so counts and shares are approximate.", "A shell's centre is the mean energy of the middle 80% of its filled states, over all its element's atoms, and its marks are the means around their 10% and 90% points. Its count includes its share of the bonds, so a formally empty shell has one too.", "What a shell has below the lowest energy that is counted, as in the 2s bands of N, O and F, is left out, so its count can be short.", "Energies are from the valence-band top, and states are counted down to −12 eV. A shell may have gaps between its marks, so its centre is a mean and needn't be a level. Weight in a distant band can pull a mark far out, and the centre too.", "The U lowers the filled states of the shell that it acts on and raises the empty ones, so these figures depend on its size.", "The shares of the highest filled and the lowest empty state are means over any states that are degenerate with them. Those within 0.3 eV can differ, since a flatter band nearby can outweigh that state.", "The rest of the states lies in shells that aren't named, such as most elements' outer s, or in no orbital, as between the atoms. Most metals' empty p shells aren't projected on, so their neighbours' counts and shares take in part of that weight.", "The empty d shell of Sr is projected on for the shares, and not for the counts.", "The d shells of Sr and Eu are wide enough to take in part of the neighbours' states, so their weight in the filled states can be too high.", "These states are calculated without spin–orbit coupling, which would split Eu 4f.", "The remaining notes are on the crystal's structure and ground state.", "r²SCAN puts Eu's filled 4f levels too high, which narrows the gap of a compound of divalent Eu or closes it, and its volume can be 5% too small. It also binds trivalent Eu too weakly, by about 0.6 eV for each Eu atom beyond its usual error, in our test against measurement.", "Beside the open 4f shell of trivalent Ce, Eu or Yb, the gap in r²SCAN+U usually opens at the 4f levels, and was 4 to 8 times too narrow in our tests on five oxides.", "r²SCAN+U can choose the wrong magnetic order, or give one to a crystal that really has none."], "caution": "The crystal's structure or ground state is in some doubt; see the notes after the results.", "structure": {"cell": {"a": 5.472, "c": 23.33}, "sites": [["Sr", "8g", 0, 0.5, 0.0999], ["Eu", "4b", 0, 0.5, 0.25], ["Cu", "8f", 0, 0, 0.179], ["Nb", "4c", 0, 0, 0], ["O", "8f", 0, 0, 0.0835], ["O", "8h", 0.184, 0.684, 0], ["O", "16l", 0.2484, 0.7484, 0.3141]], "relaxed_in": "r²SCAN+U (U = 3 eV on Cu)", "starting_structure": "a calculated one from the Materials Project"}, "values": {"filled_shells": {"Eu 5d": {"electrons_per_atom": 1.2, "centre_eV": -3.34, "lower_mark_eV": -5.6, "upper_mark_eV": -1.5}, "Eu 4f": {"electrons_per_atom": 6.3, "centre_eV": -1.11, "lower_mark_eV": -1.8, "upper_mark_eV": -0.4}, "Cu 3d": {"electrons_per_atom": 9.2, "centre_eV": -3.69, "lower_mark_eV": -5.5, "upper_mark_eV": -1.3}, "Nb 4d": {"electrons_per_atom": 2.5, "centre_eV": -4.54, "lower_mark_eV": -5.9, "upper_mark_eV": -2.6}, "O 2p": {"electrons_per_atom": 5.1, "centre_eV": -2.86, "lower_mark_eV": -5.3, "upper_mark_eV": -1.1}}, "shares_within_0.3_eV_of_the_valence_band_top_percent": {"O 2p": 55, "Eu 4f": 23, "Cu 3d": 17, "the rest": 4}, "shares_within_0.3_eV_of_the_conduction_band_bottom_percent": {"Eu 4f": 79, "O 2p": 17, "Cu 3d": 1, "Sr 4d": 1, "the rest": 2}, "shares_of_the_highest_filled_state_percent": {"O 2p": 67, "Cu 3d": 18, "Eu 4f": 12, "the rest": 3}, "shares_of_the_lowest_empty_state_percent": {"Eu 4f": 85, "O 2p": 12, "Cu 3d": 1, "the rest": 2}}, "ground_state": {"method": "r²SCAN+U", "program": "our DFT code", "energy_above_hull_meV_per_atom": 0, "magnetic_order": "antiferromagnetic"}, "notes_on_the_results": {"notes": ["The remaining notes are on the crystal's structure and ground state.", "Its Eu has a moment of about 6 μB, which marks it as trivalent, or nearly so. The real trivalent ion has no moment in its ground state, since its orbital moment, which is left out here, cancels its spin. r²SCAN+U also puts its one empty majority-spin 4f level at or just above the Fermi level, which closes any real gap or makes it far too narrow.", "The electrons with a U may settle in several states, and this is the lowest that a search found in this cell."]}, "run_times": {"this_property": ["Our DFT code, r²SCAN+U single point with density of states, 2 runs (28 atoms, 6×6×6 k-mesh, 11×11×11 k-mesh for the density of states, spin-polarised): 13 to 16 min each on 16 vCPUs (AMD EPYC).", "Of these, the runs added for the analysis of the shells (methods run: r²SCAN+U) used 3.4 vCPU-hours.", "Of these, the runs added for the analysis of the band edges (methods run: r²SCAN+U) used 4.4 vCPU-hours.", "A calculation may also rest on runs that weren't added for it."]}}